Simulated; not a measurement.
{"formula": "Ba5SrO6", "space_group": "C2/m", "property": "a calculation that gave no result", "of": {"calculation": "a search for hops in a learned potential", "settings": {"ion": "O", "by": "interstitial"}}, "method": {"name": "a search for hops in a learned potential, for the crystal as relaxed in r²SCAN", "program": "UPET 0.3.1, and the DFT code"}, "notes": ["The remaining notes are on the crystal's structure and ground state.", "The gap in r²SCAN is typically 20 to 30% too narrow, by our tests."], "structure": {"cell": {"a": 6.717, "b": 11.636, "c": 6.706, "beta": 109.49}, "sites": [["Ba", "2a", 0, 0, 0], ["Ba", "4g", 0, 0.3355, 0], ["Ba", "4h", 0, 0.1672, 0.5], ["Sr", "2d", 0, 0.5, 0.5], ["O", "4i", 0.2611, 0, 0.7452], ["O", "8j", 0.2415, 0.3398, 0.7439]], "relaxed_in": "r²SCAN", "starting_structure": "a calculated one from the Alexandria database"}, "ground_state": {"method": "r²SCAN", "program": "dft", "energy_above_hull_meV_per_atom": 13, "magnetic_order": "none"}, "notes_on_the_results": {"notes": ["No barrier is given for interstitial O, since the search in the learned potential failed to reach the saddle of a hop that may decide the barrier, and a second search, in PET-OMat, gave no sound path either. So DFT had no sound path to calculate. The search ran in the learned potential PET-MAD, in a supercell of 60 atoms that repeats every 11.0 Å, with the crystal's lattice held. The interstitial and its saddles were then relaxed again in a cell of 300 atoms (17.8 Å), whose energies are given. The potential has no notion of charge. The interstitial can rest in several forms. Form A is at (0.19, 0.21, 0.18), with 1 O at 1.42 Å. Form B, which is 0.04 eV higher, is at (0.31, 0.50, 0.19), with 1 O at 1.41 Å. Form C, which is 0.24 eV higher, is at (0.20, 0.04, 0.68), with 1 O at 1.42 Å. Form D, which is 0.21 eV higher, is at (0.31, 0.34, 0.68), with 1 O at 1.42 Å. Energies are counted from the interstitial's lowest form. The interstitial's lowest hops are one from form A to form D, of 0.78 Å, with its saddle at 0.40 eV; one from form B to form C, of 0.77 Å along [1 0 −1], at 0.45 eV; one from form C to form C, of 0.72 Å, at 0.65 eV; one from form A to form D, of 3.45 Å, at 1.10 eV (1.49 in the smaller cell); one from form A to form D, in which 2 atoms move, but not in step, by 3.78 and 0.78 Å, at 1.16 eV in the smaller cell. A saddle that is given only for the smaller cell couldn't be followed into the larger. Of 40 candidate hops, 35 were followed to a saddle. As the potential relaxes them, without DFT, the hops that it followed to a saddle cross the crystal along b at 1.16 eV, which fails a check and may be far off. That figure doesn't count as a value. Halfway along, and roughly relaxed by the potential in the smaller cell, 2 hops whose saddles weren't reached lie at 1.26 eV and 1.29 eV. The search broke down there, so that is no result. The search was then repeated with PET-OMat as the potential. As the potential relaxes them, without DFT, the hops that it followed to a saddle cross the crystal along b at 1.34 eV, which fails a check and may be far off. That figure doesn't count as a value. Every barrier, place, length and energy here, but the perfect crystal's, comes from structures that the learned potential relaxed and DFT didn't. Fixed settings of the search for hops, unless a run says otherwise: BFGS relaxes the defect's forms to 0.015 eV/Å or for 150 steps, whichever comes first. Each hop is first relaxed halfway along, in up to 5 of the roomiest ways past the atoms in between. Only hops that may bear on a barrier, and a few more, get a band, by one of those ways. Another way gets one only if its middle lies below that band's top, so a lower way can be missed. A band starts with 5 to 9 images between its ends, and has springs of 1 eV/Å² and the improved tangent. FIRE moves it to 0.3 eV/Å or for 25 steps, and then, with its top image climbing and looser limits for the others, to 0.04 eV/Å or for 80 steps. A band that passes a resting place is split there. A top image that hasn't settled is then moved on its own, by BFGS. A hop is given up if its ends relax to other places, if over 0.12 eV/Å is left on its top image, or if an atom jumps over 2.2 Å between images. In a larger cell BFGS relaxes each form and saddle to 0.01 eV/Å or for 110 steps, with a saddle kept from moving along its unstable mode, or along its band if none is found. It counts as lost there if its fastest atom's distance to one of its 4 nearest neighbours changes by over 0.3 Å. Any band still running 120 minutes into the search is stopped, and so is any relaxation at 180 minutes. Fixed settings of the denser bands in PET-MAD: up to 12 hops that still have no saddle, and may decide the easiest path or the barrier that was asked for, get such bands from two starts, and keep the lower. Those have 7 to 35 images between their ends, whatever number the run has set, and springs of 5 eV/Å². FIRE moves them whole for up to 250 steps, and only then do their top images climb, by BFGS. They are given up 220 minutes into the search, and in this potential the search's other two limits on time are 180 minutes longer than usual. Within one search, any second potential only recalculates the energies, with no atom moved, and its figures aren't given here."]}, "run_times": {"this_calculation": ["The learned potential PET-MAD, relaxations and nudged elastic bands for an interstitial's hops, then single points of the smaller cell in PET-OMat (61 atoms, at least 35 paths, minima and saddles relaxed again with 301 atoms): 4.6 h on 16 vCPUs (AMD EPYC).", "The learned potential PET-OMat, relaxations and nudged elastic bands for an interstitial's hops, then single points of the smaller cell in PET-MAD (61 atoms, at least 39 paths, minima and saddles relaxed again with 301 atoms): 3.4 h on 16 vCPUs (AMD EPYC).", "Together these used 128 vCPU-hours."]}}